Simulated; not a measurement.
{"formula": "TiPd3Zn2", "space_group": "P4/mmm", "property": "a calculation that gave no result", "of": {"calculation": "magnetocrystalline anisotropy", "settings": {"functional": "r2SCAN", "self-consistent": false}}, "method": {"name": "magnetocrystalline anisotropy, for the crystal as relaxed in r²SCAN", "program": "dft"}, "notes": ["The remaining notes are on the crystal's structure and ground state.", "r²SCAN can give a metal moments that are too large, or that the real one lacks, and can choose the wrong order."], "caution": "The crystal's structure or ground state is in some doubt; see the notes after the results.", "structure": {"cell": {"a": 2.879, "c": 10.441}, "sites": [["Ti", "1a", 0, 0, 0], ["Pd", "1d", 0.5, 0.5, 0.5], ["Pd", "2h", 0.5, 0.5, 0.1788], ["Zn", "2g", 0, 0, 0.34]], "relaxed_in": "r²SCAN", "starting_structure": "a calculated one from the Alexandria database"}, "ground_state": {"method": "r²SCAN", "program": "dft", "energy_above_hull_meV_per_atom": 25, "magnetic_order": "ferromagnetic", "kind_of_order_is_decided_in_this_method": false}, "notes_on_the_results": {"notes": ["The anisotropy is not settled, since the spins' response to spin–orbit coupling could not be solved.", "The remaining notes are on the crystal's structure and ground state.", "The magnetic order is undecided, since the lowest states are too close to rank with confidence."]}, "run_times": {"this_calculation": ["r²SCAN single point with force-theorem magnetic anisotropy, stopped by an error (6 atoms, 486 k-points, spin-polarised): 18 s on 16 vCPUs (AMD EPYC)."]}}